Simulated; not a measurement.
{"formula": "Sc8PtSn2", "space_group": "C2/m", "property": "magnetic ground state among collinear orders", "method": {"name": "r²SCAN", "program": "dft", "known_error": "On metals with no moment on V to Ni or in an f shell in our tests, it told rightly whether a magnet has a net moment or is an antiferromagnet in 4 of 7, gave moments to 7 of 18 that have no magnetic order, and made weak magnets' moments several times too large. Its competing phases and elements may have used any of our builds. Put on one zero, their energies agreed within 0.13 meV per atom in nine of ten, but about one magnetic run in fifty ended in another state."}, "notes": ["The moments are spins alone, and a site's is that within a sphere whose radius is about 0.4 of its atom's shortest bond.", "A label such as Sc1 counts that element's sites, in the structure's order.", "The values with spin–orbit coupling rest on a further run, with no atom moved and the spins started along c. All the others leave it out."], "caution": "Some of these results are doubtful; see the notes after them.", "structure": {"cell": {"a": 18.219, "b": 4.694, "c": 6.177, "beta": 105.95}, "sites": [["Sc", "4i", 0.0891, 0, 0.4644], ["Sc", "4i", 0.1474, 0, 0.0126], ["Sc", "4i", 0.2778, 0, 0.6763], ["Sc", "4i", 0.4802, 0, 0.2168], ["Pt", "2a", 0, 0, 0], ["Sn", "4i", 0.321, 0, 0.2458]], "relaxed_in": "r²SCAN", "starting_structure": "a calculated one from the Alexandria database"}, "values": {"magnetic_order": "antiferromagnetic", "kind_of_order_is_decided_in_this_method": false, "net_moment_μB_per_formula_unit": 0.0, "site_moments_μB": {"Sc1": [0.15, -0.15], "Sc2": [0.21, -0.21], "Sc3": [0.26, -0.26], "Pt": [0.06, -0.06]}, "with_spin_orbit": {"sizes_of_spin_moments_μB": {"Sc": {"from": 0.01, "to": 0.26}}}, "without_it_on_the_same_k_points": {"sizes_of_spin_moments_μB": {"Sc": {"from": 0.01, "to": 0.26}}}, "list_of_orders": [{"order": "the ground state's order (spins opposed in all of the Sc3–Sc3 pairs at 3.15 Å, none of the Sc1–Sc2 pairs at 3.25 Å, all of the Sc1–Sc3 pairs at 3.30 Å, all of the Sc2–Sc3 pairs at 3.56 Å and none of the Sc2–Sc2 pairs at 5.35 Å)", "energy_meV_per_magnetic_atom": -1.1}, {"order": "parallel spins (0.2 μB on only 2/3 of the Sc)", "energy_meV_per_magnetic_atom": 0}, {"order": "spins opposed in none of the Sc3–Sc3 pairs at 3.15 Å, all of the Sc2–Sc3 pairs at 3.56 Å and all of the Sc2–Sc2 pairs at 5.35 Å (0.2 μB on only 2/3 of the Sc)", "energy_meV_per_magnetic_atom": 0.4}]}, "ground_state": {"method": "r²SCAN", "program": "dft", "energy_above_hull_meV_per_atom": 108}, "notes_on_the_results": {"notes": ["By their coarse meshes of k-points, the list's energies can be several meV off.", "The magnetic order is undecided, since the lowest states are too close to rank with confidence. One of them has a net moment of 2.0 μB per formula unit, and the values are for another. Spins are parallel out to 3.10 Å, and opposed in all of the Sc3–Sc3 pairs at 3.17 Å and in none of the Sc1–Sc2 pairs at 3.25 Å. DFT often gives a metal weak moments that the real one lacks, so this one's may not be real.", "This is the lowest state found from 27 collinear starts. The list's distances and energies, per magnetic atom, are from rougher runs with fewer k-points, on the structure relaxed from parallel spins. With the two compared states relaxed and with the full k-points, this state lies 1.7 meV per magnetic atom below parallel spins. The list leaves out further states, from +0.4 up. The atoms that count as magnetic here are 3/4 of the Sc."]}}